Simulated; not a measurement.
{"formula": "NbW2", "space_group": "I4/mmm", "property": "plasma frequency and Fermi velocity", "method": {"name": "r²SCAN", "program": "The DFT code and BoltzTraP2 26.3.1", "known_error": "In our tests on 28 metals, its plasma frequencies missed the measured ones by 13% in the median and were mostly too high, most of all in the magnets Fe and FeSn, at 1.7 and 2.6 times the measured."}, "notes": ["BoltzTraP2 interpolated the bands from 918 irreducible k-points. The sums over the Fermi surface are at 300 K, without spin–orbit coupling. The plasma frequency is Drude's, unscreened. All electrons are taken to have one mean free path λ, which isn't calculated. Correlations that make electrons heavier are left out."], "structure": {"cell": {"a": 3.202, "c": 9.661}, "sites": [["Nb", "2a", 0, 0, 0], ["W", "4e", 0, 0, 0.3296]], "relaxed_in": "r²SCAN", "starting_structure": "a calculated one from the Alexandria database"}, "values": {"plasma_frequency_eV": 6.84, "rms_fermi_velocity_1e5_m_per_s": 9.15, "resistivity_times_mean_free_path_1e-16_ohm_m2": 9.95, "lowest_plasma_frequency_eV": 6.36, "highest_plasma_frequency_eV": 7.06, "resistivity_times_mean_free_path_along_best_axis_1e-16_ohm_m2": 9.3, "resistivity_times_mean_free_path_along_worst_axis_1e-16_ohm_m2": 11.6}, "ground_state": {"method": "r²SCAN", "program": "dft", "energy_above_hull_meV_per_atom": 1, "magnetic_order": "none"}, "notes_on_the_results": {"notes": ["The plasma frequency is 7.06 eV in the ab plane and 6.36 along c, with a root mean square of 6.84. On their own k-mesh, these sums have 0.35 states per eV and atom at the Fermi level.", "The resistivity times λ is 9.30 × 10⁻¹⁶ Ω m² in the ab plane and 11.6 along c, with a harmonic mean of 9.95."]}, "run_times": {"this_property": ["r²SCAN single point with band energies, 5 runs (3 atoms, 864 k-points): from 7 s (bands at 153 k-points) to 15 s (bands at 320 k-points) on 4 vCPUs, summing to 55 s.", "BoltzTraP2, band interpolation and Boltzmann transport, 3 runs (3 atoms, 6 bands): from 9 s (153 irreducible k-points) to 14 s (918 irreducible k-points) on 4 vCPUs (AMD EPYC), summing to 35 s.", "Together these used 6.0 vCPU-minutes."]}}